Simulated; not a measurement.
{"formula": "RbH3P2O6", "space_group": "P-1", "property": "electronic permittivity and Born charges", "method": {"name": "HSE06 perturbation theory, with the ions held, on the structure from r²SCAN", "program": "dft", "known_error": "In our tests of HSE06 on 19 crystals without moments, the electronic permittivity was typically 2% from the measured one, and at worst 35% too low, but no tested crystal was molecular or hydrogen-bonded."}, "notes": ["The indices and the reflectance, at normal incidence, hold well below the gap and above the vibrations, and the polarisability is by Clausius and Mossotti's relation. A single permittivity is a mean over directions, and the single index and the reflectance follow from the mean electronic permittivity. The principal indices are listed lowest first, and the birefringence is their spread.", "Tensors have x along a and y in the plane of a and b, and a Born tensor is that of the atom at its site's listed position, with a row for each direction of the field. An element's sites are numbered in the structure's order.", "The structure's stability wasn't tested in HSE06.", "The remaining notes are on the crystal's structure and ground state.", "The gap in r²SCAN is typically 20 to 30% too narrow, by our tests."], "values": {"electronic_permittivity": 2.32, "refractive_index": 1.52, "principal_refractive_indices": [1.507, 1.526, 1.534], "birefringence": 0.027, "reflectance_below_the_gap": 0.043, "electronic_polarisability_Å3_per_formula_unit": 11.6, "electronic_permittivity_tensor": [[2.35, 0.01, -0.01], [0.01, 2.33, 0], [-0.01, 0, 2.27]], "born_charges_e": [{"site": "Rb", "mean": 1.28, "tensor": [[1.3, -0.03, 0], [0.03, 1.26, -0.06], [-0.03, -0.02, 1.29]]}, {"site": "H1", "mean": 0.83, "tensor": [[1.58, 0.05, -0.65], [-0.45, 0.28, 0.22], [-0.66, -0.03, 0.63]]}, {"site": "H2", "mean": 0.97, "tensor": [[1.02, 1.19, 0.27], [0.71, 1.43, 0.31], [0.36, 0.66, 0.46]]}, {"site": "H3", "mean": 1.03, "tensor": [[0.58, -0.46, 0.15], [-1.12, 2.05, -0.49], [0.43, -0.69, 0.47]]}, {"site": "P1", "mean": 2.68, "tensor": [[2.65, -0.25, 0.37], [0.17, 2.91, 0.21], [0.02, -0.08, 2.48]]}, {"site": "P2", "mean": 2.68, "tensor": [[2.8, -0.18, -0.2], [0.35, 2.63, -0.26], [-0.03, 0.05, 2.61]]}, {"site": "O1", "mean": -1.57, "tensor": [[-2.08, 0.6, 0.3], [0.7, -1.5, -0.15], [0.44, -0.01, -1.14]]}, {"site": "O2", "mean": -1.46, "tensor": [[-1.59, 0.41, 0.49], [0.49, -1.58, -0.49], [0.44, -0.48, -1.22]]}, {"site": "O3", "mean": -1.64, "tensor": [[-2.4, -0.61, -0.16], [-0.58, -1.4, -0.09], [-0.33, -0.28, -1.14]]}, {"site": "O4", "mean": -1.59, "tensor": [[-1.23, -0.18, 0.02], [-0.02, -2.6, 0.36], [-0.01, 0.52, -0.93]]}, {"site": "O5", "mean": -1.54, "tensor": [[-1.47, -0.63, -0.67], [-0.51, -1.36, -0.41], [-0.6, -0.41, -1.78]]}, {"site": "O6", "mean": -1.67, "tensor": [[-1.15, 0.09, 0.07], [0.21, -2.12, 0.83], [-0.01, 0.76, -1.74]]}]}, "structure": {"cell": {"a": 7.286, "b": 7.375, "c": 7.625, "alpha": 89.74, "beta": 64.16, "gamma": 62.88}, "sites": [["Rb", "2i", 0.0365, 0.3159, 0.2742], ["H", "2i", 0.1001, 0.8056, 0.2789], ["H", "2i", 0.3427, 0.2298, 0.8391], ["H", "2i", 0.4518, 0.7066, 0.6674], ["P", "2i", 0.3337, 0.0333, 0.63], ["P", "2i", 0.4657, 0.5672, 0.1461], ["O", "2i", 0.1326, 0.205, 0.6125], ["O", "2i", 0.2566, 0.8011, 0.2109], ["O", "2i", 0.3159, 0.4305, 0.8844], ["O", "2i", 0.3261, 0.8268, 0.6334], ["O", "2i", 0.3502, 0.0856, 0.8185], ["O", "2i", 0.3835, 0.447, 0.2943]], "relaxed_in": "r²SCAN", "starting_structure": "a calculated one from the Materials Project"}, "ground_state": {"method": "r²SCAN", "program": "dft", "energy_above_hull_meV_per_atom": 42, "magnetic_order": "none"}, "run_times": {"this_property": ["HSE06 single point (24 atoms, 8 k-points): 10 s on 16 vCPUs (AMD EPYC).", "HSE06 DFPT permittivity and Born charges with their ground state (24 atoms, 8 k-points, further k-points of its own for the field's response): 51 s on 16 vCPUs (AMD EPYC).", "Together these used 16 vCPU-minutes."]}}